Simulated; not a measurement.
{"formula": "ZrS3", "space_group": "P2_1/m", "property": "lattice thermal conductivity", "of": {"temperature_K": 300}, "method": {"name": "the phonons' Boltzmann equation with three-phonon, four-phonon and isotope scattering, and wave-like tunnelling between branches, on forces from r²SCAN+rVV10", "program": "The DFT code, phono3py 4.13 and FourPhonon 1.3, with our own scripts for the force constants", "known_error": "In our test of r²SCAN+rVV10 near 300 K on 14 crystals of layers or chains, and none of molecules, it was typically a factor of 1.4 from the measured value, and mostly too high."}, "notes": ["The conductivity is a mean over directions, for the perfect lattice as it is at 0 K, whether or not that survives to this temperature.", "The force constants were fitted to the forces in 178 randomly displaced supercells, with Born charges found by perturbation theory with r²SCAN.", "Across weak bonds the value is the least sure: in three layered crystals, other random supercells moved it by 11 to 24%, and the ratio of the best direction to the worst by up to 37%.", "The strongest bonds set the cubic forces' share, which says little of a loosely held atom.", "The carriers' medians are weighted by the heat that each mode carries, and that of the free path needn't be the product of the other two. These medians follow whichever modes still carry the heat, so more scattering can raise them.", "The carriers' speed along a direction is only its part that way, and the figures that name no direction are of the mean.", "Branches are counted from the lowest at each wavevector.", "The phonons' mesh has 1,309 wavevectors, and a listed mode's share of the heat is that of all its equivalent wavevectors together. The modes nearest Γ also stand for the longer waves that the mesh misses, so their shares, and those of the lowest frequencies, depend on the mesh.", "Tunnelling between branches is in the conductivity, and is left out of the shares of the heat and of the medians. Tunnelling isn't calculated again for any figure in grains, with one isotope or without four-phonon scattering.", "The grains' walls are taken to scatter every phonon.", "Wavevectors q are in the reciprocal axes of the conventional cell.", "The remaining notes are on the crystal's structure and ground state.", "The gap in r²SCAN+rVV10 is typically 20 to 30% too narrow, by our tests."], "values": {"conductivity_W_per_m_K": 12, "conductivity_by_axis_W_per_m_K": {"a": 12, "b": 23, "c": 1.9}, "principal_conductivities_W_per_m_K": [1.8, 12, 23], "isotopically_pure_conductivity_W_per_m_K": 12, "conductivity_in_100_nm_grains_W_per_m_K": 6.8, "lattice_thermal_diffusivity_mm2_per_s": 7.0, "isochoric_heat_capacity_MJ_per_m3_K": 1.75, "heat_carriers": {"median_free_path_nm": 67, "median_speed_km_per_s": 2.9, "median_lifetime_ps": 20, "percent_of_heat_capacity_that_carries_half_the_heat": 1.6}, "heat_carriers_along_the_best_direction": {"median_speed_km_per_s": 2.9, "median_lifetime_ps": 19, "percent_of_heat_capacity_that_carries_half_the_heat": 1.0}, "heat_carriers_along_the_worst_direction": {"median_speed_km_per_s": 1.8, "median_lifetime_ps": 57, "percent_of_heat_capacity_that_carries_half_the_heat": 0.09}, "frequency_below_which_heat_is_carried_cm-1": {"50%": 65, "90%": 153}, "percent_of_heat_by_frequency_cm-1": {"0 to 20": 9, "20 to 40": 18, "40 to 60": 19, "60 to 80": 17, "80 to 100": 12, "100 to 120": 9, "120 to 140": 4, "140 to 160": 4, "160 to 180": 3, "180 to 200": 1, "over 200": 5}, "percent_of_heat_by_branch": {"1": 20, "2": 26, "3": 32, "4": 6, "5": 2, "6": 1, "7 to 24": 14}, "modes_that_carry_the_most_heat": [{"branch": 3, "at": "q = (0, 1/17, 0)", "equivalent_wavevectors": 2, "frequency_cm-1": 35, "speed_km_per_s": 6.4, "lifetime_ps": 160, "percent_of_heat": 3.7}, {"branch": 3, "at": "q = (0, 1/17, 1/7)", "equivalent_wavevectors": 4, "frequency_cm-1": 38, "speed_km_per_s": 5.8, "lifetime_ps": 75, "percent_of_heat": 2.6}, {"branch": 3, "at": "q = (1/11, 1/17, 0)", "equivalent_wavevectors": 4, "frequency_cm-1": 43, "speed_km_per_s": 5.4, "lifetime_ps": 78, "percent_of_heat": 2.4}, {"branch": 2, "at": "q = (0, 1/17, 0)", "equivalent_wavevectors": 2, "frequency_cm-1": 16, "speed_km_per_s": 3.0, "lifetime_ps": 410, "percent_of_heat": 2.1}, {"branch": 2, "at": "q = (1/11, 0, 0)", "equivalent_wavevectors": 2, "frequency_cm-1": 17, "speed_km_per_s": 2.9, "lifetime_ps": 390, "percent_of_heat": 2.0}, {"branch": 3, "at": "q = (1/11, 1/17, −1/7)", "equivalent_wavevectors": 4, "frequency_cm-1": 44, "speed_km_per_s": 5.2, "lifetime_ps": 71, "percent_of_heat": 1.9}, {"branch": 1, "at": "q = (0, 1/17, 1/7)", "equivalent_wavevectors": 4, "frequency_cm-1": 18, "speed_km_per_s": 2.7, "lifetime_ps": 200, "percent_of_heat": 1.4}, {"branch": 3, "at": "q = (1/11, 1/17, 1/7)", "equivalent_wavevectors": 4, "frequency_cm-1": 46, "speed_km_per_s": 5.1, "lifetime_ps": 54, "percent_of_heat": 1.2}], "heat_capacity_weighted_anharmonic_linewidth_percent_of_frequency": 1.1, "cubic_forces_at_classical_thermal_displacements_percent_of_harmonic": 16, "four_phonon_percent_of_heat_carrying_phonons_scattering": 9, "tunnelling_percent_of_conductivity": 1}, "structure": {"cell": {"a": 5.147, "b": 3.637, "c": 9.014, "beta": 97.38}, "sites": [["Zr", "2e", 0.2153, 0.25, 0.3453], ["S", "2e", 0.0274, 0.25, 0.8284], ["S", "2e", 0.626, 0.25, 0.8316], ["S", "2e", 0.7375, 0.25, 0.4456]], "relaxed_in": "r²SCAN+rVV10", "starting_structure": "a calculated one from the Materials Project"}, "ground_state": {"method": "r²SCAN+rVV10", "program": "dft", "energy_above_hull_meV_per_atom": 0, "magnetic_order": "none"}, "notes_on_the_results": {"notes": ["The direction of the lowest principal value lies 1° from the normal to a and b.", "The conductivity would be 13% higher without four-phonon scattering, and 4% lower in the relaxation-time approximation.", "Our own correction for the longest sound waves, which phono3py's mesh samples poorly, gives 9% of the conductivity.", "A separate calculation of its harmonic spectrum, by frozen waves, found no imaginary mode at its own wavevectors."]}, "run_times": {"this_property": ["Drawing of randomly displaced supercells: 1 s on 4 vCPUs (AMD EPYC).", "r²SCAN+rVV10 single point, 128 runs: from 7 s (24 atoms, 16 k-points) to 55 s (40 atoms, 12 k-points) on 16 vCPUs, summing to 41 min.", "r²SCAN+rVV10 single point, 54 runs: from 31 s (24 atoms, 12 k-points) to 1.8 min (32 atoms, 2×2×2 k-mesh) on 4 vCPUs (Intel Xeon), summing to 48 min.", "r²SCAN DFPT permittivity and Born charges with their ground state (8 atoms, 96 k-points, 640-point k-mesh for the field's response in a reduced basis): 3.6 min on 16 vCPUs (Intel Xeon).", "phono3py and FourPhonon, phonon Boltzmann transport with three-phonon scattering and randomly sampled four-phonon processes, after a fit of force constants to given forces (8 atoms, 1,309 three-phonon q-points): 8.5 min on 16 vCPUs (AMD EPYC).", "Together these used 17 vCPU-hours."]}}